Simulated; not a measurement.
{"formula": "Y3AlO", "space_group": "Cmcm", "property": "Bader charges", "method": {"name": "r²SCAN, with Bader's analysis of the density", "program": "our DFT code", "known_error": "In our tests on over 100 crystals, our DFT code's and VASP's mean charges of an element differed by 0.01 e in the median, and by about 0.3 e at most, in perchlorates, where our DFT code's match a calculation with all the electrons."}, "notes": ["Sites are numbered by element in the order of the structure's list, and are given only where an element's atoms differ by 0.05 e or more.", "A Bader charge is not an oxidation state: in a salt it's usually smaller, and in an alloy it also counts how the atoms share the space.", "Our own script averages the atoms' charges, and gives any maximum of the density on a bond between two like atoms of a non-metal or metalloid to those atoms.", "Electrons between the atoms, as in an electride, count as an atom's unless the density has a maximum there."], "caution": "The crystal's structure or ground state is in some doubt; see the notes after the results.", "structure": {"cell": {"a": 3.65, "b": 12.421, "c": 9.548}, "sites": [["Y", "4c", 0, 0.0465, 0.25], ["Y", "8f", 0, 0.3734, 0.0454], ["Al", "4c", 0, 0.7447, 0.25], ["O", "4a", 0, 0, 0]], "relaxed_in": "r²SCAN", "starting_structure": "a calculated one from the Alexandria database"}, "values": {"mean_charges_e": {"Y": 1.25, "Al": -2.18, "O": -1.57}, "charges_of_unlike_sites_e": {"Y1": 1.01, "Y2": 1.37}, "mean_basin_volumes_Å3": {"Y": 19.1, "Al": 37.0, "O": 13.8}}, "ground_state": {"method": "r²SCAN", "program": "our DFT code", "energy_above_hull_meV_per_atom": 36, "magnetic_order": "ferromagnetic", "kind_of_order_is_decided_in_this_method": false}, "notes_on_the_results": {"notes": ["The remaining notes are on the crystal's structure and ground state.", "Another structure of this formula, one built by analogy with a form of La₃AlO, in space group Pm-3m, lies 24 meV per atom below the crystal.", "The magnetic order is undecided, since a rougher run with opposed spins, which are slight within the atomic spheres, ended near or below parallel spins and wasn't followed up. DFT often gives a metal weak moments that the real one lacks, so this one's may not be real."]}, "run_times": {"this_property": ["Our DFT code, r²SCAN single point with Bader charges (10 atoms, 432 k-points, spin-polarised): 30 s on 16 vCPUs (AMD EPYC)."]}}